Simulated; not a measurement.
{"about": "The threshold displacement energy is the least kinetic energy that one atom of a crystal has to be given for a defect to be left behind. It decides which ions and electrons damage the crystal in plasma etching, ion implantation and electron microscopy, and it depends strongly on the direction of the kick.", "case": "O, bonded to 3 Hf, in HfO2 (monoclinic baddeleyite structure), kicked in one direction (random direction 4, along [1 −0.98 0.34], 17° from pointing at a bonded neighbour)", "series": ["Displacing O, bonded to 3 Hf, in HfO2 (monoclinic baddeleyite structure), as the kick's direction (indexed in axes of about 5.1, 5.2 and 5.3 Å, with β = 99°) changes", "Displacing an atom X, bonded to 3 A, in crystals AX2 of the monoclinic baddeleyite structure, with the kick's direction fixed (random direction 4, along [1 −0.98 0.34], 17° from pointing at a bonded neighbour), as the crystal changes"], "method": "Born–Oppenheimer molecular dynamics in r²SCAN, in VASP (plane waves to 400 eV, the PAW files Hf_pv, O_GW_new, the Γ point alone, no spin, and Gaussian smearing of 0.1 eV), in a cell of 192 atoms at the lattice constants of r²SCAN. One atom of the relaxed crystal is given the kick, and our own velocity Verlet integrator moves the atoms on VASP's forces. Friction on the half of the atoms that lie farthest from the kick stands in for the rest of the crystal. A trajectory ends once every atom is back on a site of its own element, though not necessarily its first one, or once the damage has stopped changing. What is left is then relaxed, and counts as damage if an atom is still out of place and the cell lies over 0.5 eV above the perfect one. The kick is raised in strides of 20%, or more while no atom gets far, and the first stride that leaves damage is halved. Where an atom first went over 1.8 bonds and came back, at under two thirds of the threshold, the kicks 9.5% on either side are tried too.", "limits": "The nuclei are classical and start at rest, with no thermal or zero-point motion, which would blur the threshold. The electrons stay in their lowest state without spin, so excited states and doping play no part. The cell as a whole is neutral, though a vacancy and an interstitial in it can take opposite charges. Damage counts as lasting if it's still there at the end, however small the barrier to its healing, so much of it may not survive at room temperature. A stronger kick doesn't always leave more damage, and a narrow window of damage can be missed between the kicks that were tried, or below them.", "tests_of_the_method": "The cell's size, the friction and the rules for ending a trajectory were tested without DFT, on 180 thresholds in eight classical models of Si, diamond, SiC, GaN, CdTe, quartz and MgO, against longer runs in cells of about 4,000 atoms with no friction, and with the damage relaxed in both. Of the thresholds for any damage, 60% were the same and 86% within 20%, but 8% differed by over a factor of 1.5, and those for a vacancy and an interstitial did about as well. In the same models a search in steps of 9.5% found a lower window of damage in a tenth of the cases, a median 30% lower. The PAW files' errors at short range are from two free atoms' energy in r²SCAN, in VASP at 400 eV, less that with all electrons, in PySCF. Of 24 relaxed vacancy–interstitial pairs that were drawn at random (in Al2O3, AlN, GaAs, Ge, MgO, Si3N4, SiC, SiGe, SiO2), and run for 0.5 ps at about 250 K, 24 lasted. ", "lab_check": "In oxides this method missed its check against measurements. It sets r²SCAN's least threshold for a vacancy and an interstitial, over 10 to 16 directions, against one study's least threshold for each atom, as measured by irradiation with electrons: Al in Al2O3, 16.4 against 18 eV (−9%, Radiation Effects 74, 181 (1983)); O in Al2O3, 21.6 against 76 eV (−72%, Radiation Effects 74, 181 (1983)); O in MgO, 19.7 against 49 eV (−60%, J. Chem. Phys. 90, 807 (1989)). Other measurements for O in Al2O3 run from 40 to 90 eV. The median error is 60%, against a pass mark of 25%. Of the 3 pairs whose measured values differ by a factor of 1.5 or more, 3 are in the right order, against a mark of 80%, and the error in their log ratios is 81% of those ratios' size, against a mark of 50%. That is 3 of the 6 atoms that were planned, and the rest were left out for their cost and their little use in chips. Our damage may be among any element and has to last only a picosecond or less, whereas a measurement is put down to one element, and sees only defects that last far longer. The cause of the miss isn't known. These lowest pairs were each run for 0.5 ps at about 280 K and at 890 K. That of O in Al2O3 healed in one of its two runs, but the next lowest, at 23.7 eV, lasted, as did the other two.", "crystal_in_r²SCAN": {"name": "HfO2 (monoclinic baddeleyite structure)", "axes_in_which_directions_are_indexed_Å": {"a": [5.091, 0.0, -0.01], "b": [0.0, 5.159, 0.0], "c": [-0.857, 0.0, 5.198]}, "volume_per_atom_Å³": 11.37, "masses_Da": {"Hf": 178.49, "O": 16.0}, "shortest_distance_between_the_supercell's_images_Å": 13.4, "the_struck_atom's_bonds_Å": {"Hf": [2.03, 2.04, 2.13]}, "the_struck_atom's_Bader_charge": -1.28, "mean_Bader_charges": {"Hf": 2.63, "O": -1.32}}, "direction": {"name": "random direction 4, along [1 −0.98 0.34], 17° from pointing at a bonded neighbour", "unit_vector": [0.668, -0.702, 0.246], "atoms_near_its_line": [{"element": "Hf", "ahead_Å": 1.97, "aside_Å": 0.55}, {"element": "O", "ahead_Å": 2.42, "aside_Å": 1.43}, {"element": "O", "ahead_Å": 3.56, "aside_Å": 1.85}, {"element": "O", "ahead_Å": 3.85, "aside_Å": 1.15}]}, "threshold_displacement_energy_in_r²SCAN": {"for_any_lasting_damage": {"eV": 41.0, "between_eV": [39.1, 42.8]}, "for_a_vacancy_and_an_interstitial": {"eV": 41.0, "between_eV": [39.1, 42.8]}, "about": "Each is the middle of the two kicks that it lies between. The second needs an empty site: one that is left over when as many sites as possible are each given an atom of their own, within 0.8 of their shortest bond, or 0.65 for an atom of another element that has a nearer site. The second is usually sought up to three times the first, or 153 eV. The first also counts switched bonds and swapped atoms, if they cost over 0.5 eV. Either counts damage among any of the crystal's elements, and not only the struck one."}, "kicks_tried_in_r²SCAN": [{"kick_eV": 11.9, "outcome": "no damage: the crystal healed", "farthest_move_of_the_struck_atom_Å": 1.68, "most_kinetic_energy_of_another_atom_eV": 1.9, "fs": 86, "steps": 43, "drift_in_energy_as_percent_of_the_kick": 1.5}, {"kick_eV": 14.3, "outcome": "no damage: the crystal healed", "farthest_move_of_the_struck_atom_Å": 1.86, "most_kinetic_energy_of_another_atom_eV": 2.3, "fs": 90, "steps": 48, "drift_in_energy_as_percent_of_the_kick": 1.3}, {"kick_eV": 17.2, "outcome": "no damage: the crystal healed", "farthest_move_of_the_struck_atom_Å": 2.01, "most_kinetic_energy_of_another_atom_eV": 2.9, "fs": 103, "steps": 55, "drift_in_energy_as_percent_of_the_kick": 0.9}, {"kick_eV": 20.6, "outcome": "no damage: the crystal healed", "farthest_move_of_the_struck_atom_Å": 2.15, "most_kinetic_energy_of_another_atom_eV": 3.5, "fs": 110, "steps": 62, "drift_in_energy_as_percent_of_the_kick": 0.7}, {"kick_eV": 24.8, "outcome": "no damage: the crystal healed", "farthest_move_of_the_struck_atom_Å": 2.28, "most_kinetic_energy_of_another_atom_eV": 4.3, "fs": 108, "steps": 73, "drift_in_energy_as_percent_of_the_kick": 0.2}, {"kick_eV": 29.7, "outcome": "no damage: the crystal healed", "farthest_move_of_the_struck_atom_Å": 2.42, "most_kinetic_energy_of_another_atom_eV": 5.2, "fs": 118, "steps": 84, "drift_in_energy_as_percent_of_the_kick": 0.0}, {"kick_eV": 35.7, "outcome": "no damage: the crystal healed", "farthest_move_of_the_struck_atom_Å": 2.67, "most_kinetic_energy_of_another_atom_eV": 6.3, "fs": 163, "steps": 99, "drift_in_energy_as_percent_of_the_kick": -0.1}, {"kick_eV": 39.1, "outcome": "no damage: the crystal healed, after 3 O atoms had changed places", "farthest_move_of_the_struck_atom_Å": 3.68, "most_kinetic_energy_of_another_atom_eV": 6.9, "fs": 268, "steps": 129, "drift_in_energy_as_percent_of_the_kick": -0.3}, {"kick_eV": 42.8, "outcome": "damage (empty sites: 1 O; atoms between sites or sharing one: 1 O; atoms that are shifted, but keep their neighbours: 1 O)", "farthest_move_of_the_struck_atom_Å": 5.46, "most_kinetic_energy_of_another_atom_eV": 7.6, "stored_energy_eV": 5.05, "fs": 709, "steps": 255, "drift_in_energy_as_percent_of_the_kick": 0.9}], "course_of_the_weakest_damaging_kick_in_r²SCAN": {"kick_eV": 42.8, "columns": ["fs", "the struck atom's distance from its site, Å", "its kinetic energy, eV", "the cell's potential energy, eV"], "rows": [[2.48, 0.55, 36.86, 5.85], [4.0, 0.84, 21.33, 21.09], [5.71, 1.03, 8.41, 31.69], [8.58, 1.07, 26.64, 7.75], [12.23, 1.28, 27.89, 6.11], [18.44, 2.03, 22.67, 11.49], [27.67, 3.0, 8.66, 21.86], [41.05, 3.99, 7.24, 18.09], [62.67, 4.95, 0.86, 25.34], [94.01, 5.04, 0.92, 25.69], [140.43, 5.45, 0.09, 23.26], [208.37, 5.18, 0.04, 18.91], [311.56, 5.24, 0.01, 16.72], [469.05, 5.23, 0.01, 14.27], [701.54, 5.38, 0.01, 10.46]], "highest_potential_energy": {"eV": 31.69, "as_percent_of_the_kick": 74, "fs": 5.7, "the_struck_atom's_distance_from_its_site_Å": 1.03}, "most_kinetic_energy_of_another_atom": {"element": "Hf", "eV": 7.57, "fs": 9.8}, "closest_approaches_Å": {"Hf–Hf": 2.75, "Hf–O": 1.18, "O–O": 1.43}, "error_of_the_PAW_files_for_two_free_atoms_that_close_as_percent_of_the_kick": {"Hf–O": 7.1, "O–O": 0.1}}, "what_it_leaves_in_r²SCAN": {"kick_eV": 42.8, "the_struck_atom_ends": "between sites, 5.3 Å from its start", "empty_sites": [{"element": "O", "from_the_struck_atom's_site_Å": 0.0}], "atoms_out_of_place": 2, "those_atoms": [{"atom": "the struck O (number 8)", "moved_Å": 5.26, "nearest_site": "O", "from_that_site_Å": 1.44, "from_the_nearest_empty_site_or_its_periodic_image_Å": 5.26, "neighbours_Å": [["Hf", 2.06], ["Hf", 2.09], ["Hf", 2.16]]}, {"atom": "another O (number 57)", "moved_Å": 0.96, "nearest_site": "O", "from_that_site_Å": 0.96, "from_the_nearest_empty_site_or_its_periodic_image_Å": 7.15, "neighbours_Å": [["Hf", 2.07], ["Hf", 2.12], ["Hf", 2.13]], "note": "It keeps the neighbours that it started with."}], "atoms_that_took_a_like_atom's_site": 0, "stored_energy_eV": 5.05, "stored_as_percent_of_the_kick": 12}, "energies_by_method": {"about": "Single points in VASP, without spin, on the r²SCAN structures from the kick of 42.8 eV, each less the perfect cell's energy in the same method. They show how far the methods agree on the energies behind the threshold, and aren't thresholds themselves.", "potential_energy_of_its_highest_frame": {"r²SCAN": {"eV": 31.69}, "PBEsol": {"eV": 31.29, "percent_over_r²SCAN": -1.2}, "RPBE": {"eV": 31.89, "percent_over_r²SCAN": 0.6}, "HSE06": {"eV": 31.73, "percent_over_r²SCAN": 0.1}, "with_other_settings": {"r²SCAN on four k-points": {"eV": 31.68, "percent_over_r²SCAN": 0.0}, "r²SCAN at 900 eV, with the PAW files Hf_sv_GW, O_h_GW": {"eV": 30.86, "percent_over_r²SCAN": -2.6}}, "the_methods_agree_on_its_sign": true}, "energy_stored_in_the_relaxed_damage": {"r²SCAN": {"eV": 5.05}, "PBEsol": {"eV": 4.84, "percent_over_r²SCAN": -4.3}, "RPBE": {"eV": 4.89, "percent_over_r²SCAN": -3.2}, "HSE06": {"eV": 5.21, "percent_over_r²SCAN": 3.1}, "with_other_settings": {"r²SCAN on four k-points": {"eV": 5.05, "percent_over_r²SCAN": 0.0}, "r²SCAN at 900 eV, with the PAW files Hf_sv_GW, O_h_GW": {"eV": 5.16, "percent_over_r²SCAN": 2.1}}, "the_methods_agree_on_its_sign": true}, "spin": "In r²SCAN, a start from parallel moments on the atoms around the damage finds no lower state with spin."}, "projectiles_from_r²SCAN's_threshold_for_any_damage": {"about": "The least energy with which each could hand a free atom of this element 41.0 eV, in one head-on collision. These aren't a real ion's thresholds: it loses energy on its way in and pushes on several atoms at once, but in a compound can hand on more by way of another element's atom.", "ions_eV": {"H": 184.0, "He": 64.0, "B": 42.6, "F": 41.3, "Ar": 50.2, "As": 70.7, "Xe": 106.0}, "electron_keV": 242.0}, "doubts": ["Some of these results are doubtful; see the notes after them."], "structures": {"about": "Lengths are in Å, positions are Cartesian, and atoms are counted from 0.", "primitive_cell": {"symbols": ["Hf", "Hf", "Hf", "Hf", "O", "O", "O", "O", "O", "O", "O", "O"], "cell": [[5.0915, 0.0, -0.0104], [0.0, 5.1587, 0.0], [-0.8572, 0.0, 5.1976]], "positions": [[0.4599, 0.216, 4.1151], [3.7744, 4.9427, 1.0721], [3.3457, 2.7954, 3.6709], [0.8885, 2.3634, 1.5163], [0.2476, 3.8289, 0.1092], [3.9866, 1.3299, 5.078], [4.4152, 1.2495, 2.4792], [-0.181, 3.9092, 2.708], [2.0543, 0.856, 0.8077], [2.1799, 4.3027, 4.3795], [2.6085, 3.4354, 1.7807], [1.6257, 1.7234, 3.4065]]}, "struck_atom_of_the_primitive_cell": 8, "supercell_in_primitive_vectors": [[2, 0, 2], [1, -1, -2], [2, 2, 0]], "struck_atom_of_the_supercell": {"number": 8, "starts_at": [2.055, 0.856, 0.809]}, "supercell_after_the_kick_of_42.8_eV": {"symbols": ["Hf", "Hf", "Hf", "Hf", "O", "O", "O", "O", "O", "O", "O", "O", "Hf", "Hf", "Hf", "Hf", "O", "O", "O", "O", "O", "O", "O", "O", "Hf", "Hf", "Hf", "Hf", "O", "O", "O", "O", "O", "O", "O", "O", "Hf", "Hf", "Hf", "Hf", "O", "O", "O", "O", "O", "O", "O", "O", "Hf", "Hf", "Hf", "Hf", "O", "O", "O", "O", "O", "O", "O", "O", "Hf", "Hf", "Hf", "Hf", "O", "O", "O", "O", "O", "O", "O", "O", "Hf", "Hf", "Hf", "Hf", "O", "O", "O", "O", "O", "O", "O", "O", "Hf", "Hf", "Hf", "Hf", "O", "O", "O", "O", "O", "O", "O", "O", "Hf", "Hf", "Hf", "Hf", "O", "O", "O", "O", "O", "O", "O", "O", "Hf", "Hf", "Hf", "Hf", "O", "O", "O", "O", "O", "O", "O", "O", "Hf", "Hf", "Hf", "Hf", "O", "O", "O", "O", "O", "O", "O", "O", "Hf", "Hf", "Hf", "Hf", "O", "O", "O", "O", "O", "O", "O", "O", "Hf", "Hf", "Hf", "Hf", "O", "O", "O", "O", "O", "O", "O", "O", "Hf", "Hf", "Hf", "Hf", "O", "O", "O", "O", "O", "O", "O", "O", "Hf", "Hf", "Hf", "Hf", "O", "O", "O", "O", "O", "O", "O", "O", "Hf", "Hf", "Hf", "Hf", "O", "O", "O", "O", "O", "O", "O", "O"], "cell": [[8.4685, 0.0, 10.3744], [6.806, -5.1587, -10.4056], [10.183, 10.3175, -0.0208]], "positions": [[0.42, 0.21, 4.11], [3.77, 4.92, 1.05], [3.35, 2.74, 3.64], [0.77, 2.53, 1.61], [0.19, 3.87, 0.11], [4.0, 1.32, 5.05], [4.43, 1.18, 2.46], [-0.18, 3.94, 2.72], [-2.52, -0.35, 3.1], [2.15, 4.23, 4.33], [2.64, 3.29, 1.66], [1.72, 1.55, 3.2], [6.44, 0.22, -1.12], [9.74, 4.96, -4.16], [9.32, 2.81, -1.57], [6.84, 2.38, -3.69], [6.18, 3.84, -5.08], [9.93, 1.34, -0.15], [10.41, 1.29, -2.78], [5.75, 3.88, -2.51], [8.02, 0.85, -4.4], [8.15, 4.31, -0.87], [8.56, 3.44, -3.45], [7.58, 1.73, -1.8], [5.59, 0.19, 4.11], [8.86, 4.95, 1.07], [8.44, 2.79, 3.67], [6.0, 2.35, 1.5], [5.32, 3.77, 0.08], [9.07, 1.33, 5.07], [9.49, 1.25, 2.46], [4.89, 3.86, 2.68], [7.11, 0.81, 0.81], [7.27, 4.3, 4.36], [7.72, 3.38, 1.75], [6.72, 1.72, 3.4], [4.72, 0.23, 9.27], [8.02, 4.98, 6.24], [7.59, 2.82, 8.86], [5.15, 2.38, 6.69], [4.49, 3.82, 5.28], [8.56, 1.31, 10.4], [8.61, 1.22, 7.67], [4.07, 3.93, 7.87], [6.31, 0.85, 5.99], [6.39, 4.3, 9.57], [6.86, 3.46, 6.98], [5.89, 1.75, 8.58], [5.55, 5.37, 4.07], [8.74, 10.07, 1.21], [8.31, 8.05, 3.61], [6.0, 7.45, 1.42], [5.39, 8.98, 0.07], [9.08, 6.52, 5.07], [9.53, 6.4, 2.47], [4.95, 8.98, 2.66], [7.05, 5.83, 0.79], [6.95, 8.79, 4.97], [7.86, 8.25, 1.43], [6.73, 6.81, 3.28], [11.5, 0.25, -1.14], [14.82, 4.87, -4.07], [14.37, 2.82, -1.45], [12.04, 2.45, -3.75], [11.22, 3.83, -5.12], [15.03, 1.34, -0.1], [15.44, 1.27, -2.73], [10.86, 3.93, -2.51], [13.12, 0.89, -4.45], [13.14, 4.24, -0.67], [13.53, 3.67, -3.09], [12.71, 1.69, -1.83], [10.64, 0.22, 4.1], [13.94, 4.95, 1.1], [13.51, 2.81, 3.68], [11.05, 2.39, 1.51], [10.43, 3.84, 0.11], [14.17, 1.35, 5.09], [14.57, 1.26, 2.49], [9.98, 3.91, 2.71], [12.23, 0.91, 0.77], [12.33, 4.3, 4.39], [12.75, 3.48, 1.83], [11.79, 1.73, 3.41], [9.72, 0.1, 9.17], [13.08, 4.94, 6.26], [12.64, 2.76, 8.85], [10.19, 2.37, 6.71], [9.57, 3.83, 5.3], [13.27, 1.27, 10.26], [13.74, 1.25, 7.67], [9.15, 3.91, 7.9], [11.35, 0.85, 6.03], [11.49, 4.31, 9.52], [11.91, 3.41, 6.97], [10.92, 1.69, 8.67], [11.5, 5.38, -1.08], [14.8, 10.11, -4.13], [14.38, 7.93, -1.55], [11.95, 7.45, -3.77], [11.32, 8.97, -5.12], [15.04, 6.48, -0.12], [15.46, 6.41, -2.7], [10.86, 9.03, -2.56], [13.21, 6.04, -4.51], [13.19, 9.51, -0.71], [13.63, 8.61, -3.4], [12.71, 6.82, -1.86], [10.62, 5.41, 4.09], [14.18, 9.98, 1.09], [13.52, 7.96, 3.67], [11.05, 7.55, 1.5], [10.48, 8.99, 0.07], [14.15, 6.5, 5.07], [14.61, 6.42, 2.49], [10.07, 9.06, 2.68], [12.28, 6.12, 0.77], [12.33, 9.42, 4.4], [12.77, 8.75, 1.81], [11.84, 6.87, 3.37], [9.78, 5.39, 9.29], [13.1, 10.11, 6.23], [12.68, 7.96, 8.83], [10.2, 7.53, 6.69], [9.55, 9.04, 5.29], [13.29, 6.46, 10.23], [13.74, 6.4, 7.65], [9.16, 9.05, 7.92], [11.37, 6.03, 6.0], [11.53, 9.45, 9.55], [11.92, 8.62, 6.96], [10.95, 6.89, 8.59], [15.73, 0.24, 4.12], [19.1, 4.92, 1.04], [18.63, 2.8, 3.64], [16.17, 2.36, 1.52], [15.53, 3.85, 0.12], [19.27, 1.31, 4.99], [19.67, 1.2, 2.42], [15.08, 3.9, 2.7], [17.3, 0.8, 0.81], [17.41, 4.27, 4.34], [17.9, 3.42, 1.74], [16.9, 1.72, 3.39], [16.61, 5.37, -1.1], [19.94, 10.12, -4.18], [19.49, 7.96, -1.58], [17.02, 7.53, -3.71], [16.37, 9.0, -5.1], [20.13, 6.49, -0.18], [20.58, 6.43, -2.78], [15.94, 9.06, -2.5], [18.23, 6.1, -4.48], [18.32, 9.47, -0.87], [18.74, 8.62, -3.45], [17.78, 6.87, -1.83], [15.73, 5.37, 4.11], [19.05, 10.1, 1.04], [18.7, 7.88, 3.64], [16.23, 7.45, 1.51], [15.57, 8.93, 0.09], [19.29, 6.45, 5.05], [19.73, 6.37, 2.4], [15.17, 9.02, 2.68], [17.36, 5.97, 0.78], [17.48, 9.41, 4.34], [17.93, 8.55, 1.73], [16.95, 6.84, 3.38], [14.88, 5.33, 9.26], [18.19, 10.06, 6.21], [17.72, 7.95, 8.87], [15.3, 7.52, 6.68], [14.67, 8.99, 5.26], [18.4, 6.48, 10.25], [18.84, 6.42, 7.64], [14.24, 9.08, 7.85], [16.47, 6.02, 5.99], [16.67, 9.57, 9.52], [17.01, 8.59, 6.96], [16.0, 6.91, 8.62], [21.15, 5.2, 3.99], [24.09, 10.15, 1.03], [23.65, 7.95, 3.67], [21.24, 7.56, 1.47], [20.62, 9.0, 0.05], [24.35, 6.5, 5.07], [24.79, 6.5, 2.48], [20.19, 9.1, 2.65], [22.44, 6.1, 0.72], [22.57, 9.53, 4.35], [22.99, 8.62, 1.75], [21.87, 7.07, 3.43]]}}, "notes_on_the_results": {"doubts": ["At 39.1 eV a Hf–O distance fell to 1.20 Å, where these PAW files put two free atoms' energy 2.8 eV (7% of the kick) over that with all electrons.", "At 42.8 eV a Hf–O distance fell to 1.18 Å, where these PAW files put two free atoms' energy 3.1 eV (7% of the kick) over that with all electrons."]}, "run_times": ["r²SCAN relaxation of the crystal's own cell in VASP (12 atoms): 1,256 s on 16 vCPUs (AMD EPYC).", "r²SCAN relaxation in VASP (192 atoms): 913 s on 32 vCPUs (AMD EPYC).", "a leg of a r²SCAN trajectory in VASP, 15 runs (192 atoms): 1,462 to 7,352 s each on 32 vCPUs (AMD EPYC, Intel Xeon).", "r²SCAN relaxation after a trajectory, in VASP (192 atoms): 1,068 s on 32 vCPUs (AMD EPYC).", "single points in VASP (r²SCAN, PBEsol, RPBE), 3 runs (192 atoms): 395 to 477 s each on 32 vCPUs (AMD EPYC, Intel Xeon).", "single point in VASP (r²SCAN), 7 runs (192 atoms): 438 to 1,241 s each on 32 vCPUs (AMD EPYC).", "single points in VASP (r²SCAN, HSE06), 3 runs (192 atoms): 2,518 to 2,733 s each on 32 vCPUs (AMD EPYC, Intel Xeon).", "r²SCAN single point in VASP, with Bader's charges by critic2 (192 atoms): 284 s on 32 vCPUs (AMD EPYC)."]}